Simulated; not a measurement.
{"formula": "ScNb2Mn3", "space_group": "P4/mmm", "property": "Bader charges", "method": {"name": "r²SCAN, with Bader's analysis of the density", "program": "our DFT code", "known_error": "In our tests on over 100 crystals, our DFT code's and VASP's mean charges of an element differed by 0.01 e in the median, and by about 0.3 e at most, in perchlorates, where our DFT code's match a calculation with all the electrons."}, "notes": ["Sites are numbered by element in the order of the structure's list, and are given only where an element's atoms differ by 0.05 e or more.", "A Bader charge is not an oxidation state: in a salt it's usually smaller, and in an alloy it also counts how the atoms share the space.", "Our own script averages the atoms' charges, and gives any maximum of the density on a bond between two like atoms of a non-metal or metalloid to those atoms.", "Electrons between the atoms, as in an electride, count as an atom's unless the density has a maximum there.", "The remaining notes are on the crystal's structure and ground state.", "r²SCAN can give a metal moments that are too large, or that the real one lacks, and can choose the wrong order.", "r²SCAN's large moments on Mn made several metals' volumes over 5% too large in our tests."], "structure": {"cell": {"a": 3.276, "c": 9.63}, "sites": [["Sc", "1a", 0, 0, 0], ["Nb", "2g", 0, 0, 0.3359], ["Mn", "1d", 0.5, 0.5, 0.5], ["Mn", "2h", 0.5, 0.5, 0.2047]], "relaxed_in": "r²SCAN", "starting_structure": "a calculated one from the Alexandria database"}, "values": {"mean_charges_e": {"Sc": 1.37, "Nb": 0.33, "Mn": -0.68}, "charges_of_unlike_sites_e": {"Mn1": -0.32, "Mn2": -0.86}, "mean_basin_volumes_Å3": {"Sc": 13.2, "Nb": 17.4, "Mn": 18.4}}, "ground_state": {"method": "r²SCAN", "program": "our DFT code", "energy_above_hull_meV_per_atom": 124, "magnetic_order": "ferrimagnetic"}, "run_times": {"this_property": ["Our DFT code, r²SCAN single point with Bader charges (6 atoms, 864 k-points, spin-polarised): 93 s on 4 vCPUs (Intel Xeon)."]}}